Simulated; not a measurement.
{"formula": "KTl2MnBr6", "space_group": "P-1", "property": "refractive index and optical absorption", "method": {"name": "r²SCAN+U+rVV10 by independent particles, moved to HSE06's gap, without excitons, local fields, phonons or spin–orbit coupling", "program": "dft", "known_error": "We have no test on magnets, and in our tests on 54 other crystals with direct gaps over 1.2 eV, it missed the refractive index measured below the gap by 3% on average."}, "notes": ["HSE06 can hold up moments and open a false gap in a compound that is really a metal, as many with one d electron or a mixed valence are.", "The onsets share the error of HSE06's gap. In our tests on 44 magnetic insulators of 3d metals, HSE06 missed the measured gap, mostly an edge of absorption, by 0.7 eV on average, and was usually too wide.", "Coordinates of k are in the reciprocal axes of the conventional cell.", "The remaining notes are on the crystal's structure and ground state.", "In our tests on five chlorides and bromides, the gap in r²SCAN with a U was up to 1.5 eV too narrow.", "r²SCAN+U+rVV10 can choose the wrong magnetic order, or give one to a crystal that really has none."], "caution": "Some of these results are doubtful; see the notes after them.", "structure": {"cell": {"a": 7.055, "b": 7.165, "c": 8.434, "alpha": 94.23, "beta": 119.22, "gamma": 112.46}, "sites": [["K", "1a", 0, 0, 0], ["Tl", "2i", 0.5044, 0.2803, 0.7483], ["Mn", "1g", 0, 0.5, 0.5], ["Br", "2i", 0.1074, 0.3689, 0.8221], ["Br", "2i", 0.0341, 0.8236, 0.6634], ["Br", "2i", 0.4507, 0.7025, 0.6314]], "relaxed_in": "r²SCAN+U+rVV10 (U = 1.7 eV on Mn)", "starting_structure": "a calculated one from the Alexandria database"}, "values": {"refractive_index_at_long_wavelengths": 2.27, "electronic_permittivity": 5.15, "refractive_index_at_589_nm": 1.79, "refractive_index_at_589_nm_by_polarisation": {"at 23° from b": 1.54, "at 30° from a": 1.87, "at 36° from c": 1.97}, "birefringence_at_long_wavelengths": 0.503, "birefringence_at_589_nm": 0.432, "abbe_number": null, "onset_of_direct_absorption_at_1_per_μm_eV": 1.09, "onset_above_band_gap_eV": 0.16, "onset_of_direct_absorption_at_10_per_μm_eV": 1.39, "direct_absorption_at_589_nm_per_μm": 6.8, "efficiency_of_an_ideal_solar_cell_0.5_μm_thick_by_direct_absorption_percent": 25.8}, "ground_state": {"method": "r²SCAN+U+rVV10", "program": "dft", "energy_above_hull_meV_per_atom": 94, "magnetic_order": "ferromagnetic", "kind_of_order_is_decided_in_this_method": false}, "notes_on_the_results": {"notes": ["Every transition is moved up by 0.65 eV, which makes the least direct gap 1.04 eV, as in HSE06. The band gap in HSE06 is 0.93 eV, and without phonons nothing is absorbed between the two.", "The transition across r²SCAN+U+rVV10's least direct gap, at the zone-boundary point k = (0.5, −0.5, 0), is forbidden or nearly so: its Kane energy 2|p|²/m is under 0.01 eV. The first transition at that point whose mean Kane energy is 1 eV or more lies 2.55 eV higher.", "Some polarisation reaches 1 per μm at 1.05 eV, and at 1.16 eV all of them do, a spread of 0.10 eV. The first polarisation lies at 46° from a and the last at 30° from b, 87° apart.", "Up to 8 eV, the mean ε₂, smoothed by 0.1 eV, has peaks of 3.9 at 1.5 eV, 1.7 at 3.9 eV and 6.3 at 6.5 eV.", "Light of 589 nm lies above the direct gap, so the index there is the real part of a complex one, which we haven't tested and which can change fast with the wavelength. The mean index doesn't rise from 656 nm to 486, where it is 1.93 and 1.86, so it has no Abbe number.", "Sunlight (AM1.5G) offers 51.9 mA/cm² above the band gap of 0.93 eV, of which a film 500 nm thick on a mirror, with no reflection at its front, absorbs 44.2 by direct transitions. With only the radiative loss of a perfect absorber with that gap, a film's efficiency would be 25.8%. That is as uncertain as the absorption near the edge.", "The shift exceeds the gap that it corrects, so the strength of the absorption near the edge is uncertain. Where that absorption is strong, the index is uncertain too, even at long wavelengths. In a magnet one shift for all transitions is crude, and those within an ion's own shell, which colour many such crystals, are missing. If p, d or f levels of Tl form a band edge, spin–orbit coupling mixes them, which can brighten a weak or forbidden transition, though not one that parity forbids, and can shrink the spread between polarisations.", "The remaining notes are on the crystal's structure and ground state.", "The crystal's relaxation moved far from the starting structure.", "The magnetic order is undecided, since the lowest states are too close to rank with confidence.", "The gap depends on the order: in r²SCAN+U+rVV10 and on the same k-points, another state, with opposed spins and no net moment, has a gap that is 0.09 eV wider."]}, "run_times": {"this_property": ["HSE06 single point with band energies, 2 runs (10 atoms, 3×3×3 k-mesh, bands at 11 k-points, spin-polarised): 67 to 75 s each on 16 vCPUs (Intel Xeon).", "PBEsol+U single point, 2 runs (10 atoms, 8 k-points, spin-polarised): 8 to 9 s each on 4 vCPUs (Intel Xeon).", "PBEsol+U search for the lowest filling of the orbitals (10 atoms, 8 k-points, spin-polarised, light settings): 7 s on 4 vCPUs (Intel Xeon).", "r²SCAN+U+rVV10 single point with independent-particle optics (10 atoms, 180 k-points, 90-point k-mesh for the optics, 110 bands, k·p interpolation between the k-points, spin-polarised): 80 s on 16 vCPUs (Intel Xeon).", "r²SCAN+U+rVV10 single point with independent-particle optics (10 atoms, 180 k-points, 1 k-point for the optics, 19 empty bands, spin-polarised): 71 s on 16 vCPUs (Intel Xeon).", "Together these used 80 vCPU-minutes."]}}